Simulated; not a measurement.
{"formula": "K2NaV5O14·5H2O", "space_group": "P-1", "property": "spin–orbit splittings at the band edges", "method": {"name": "r²SCAN with spin–orbit coupling", "program": "dft", "known_error": "In our tests on 11 semiconductors with no atom heavier than tellurium, r²SCAN's split-off energies were typically 5% under the measured ones (in Carrier and Wei, arXiv:cond-mat/0403409), while its gaps are usually too narrow, and its spin splittings have had only one test against measurement (Sakano et al., arXiv:1205.3005)."}, "notes": ["The bands, and so the gap, were made self-consistent with spin–orbit coupling, with no atom moved.", "The crystal has an inversion, which with time reversal keeps every level twofold, so no band's spins are split.", "Coordinates of k are in the reciprocal axes of the conventional cell.", "The remaining notes are on the crystal's structure and ground state.", "In a chromate or an alkali metal's vanadate, the gap in r²SCAN can be too wide, as four were by 15 to 23% in our tests."], "caution": "The crystal's structure or ground state is in some doubt; see the notes after the results.", "values": {"r²SCAN_gap_without_the_coupling_eV": 2.61, "r²SCAN_gap_with_the_coupling_eV": 2.61, "valence_top_at": "Γ", "conduction_bottom_at": "zone-boundary point k = (0, 0, 0.5)", "valence_spin_splitting_meV": 0, "valence_spin_splitting_coefficient_α_eV_Å": 0, "conduction_spin_splitting_meV": 0, "conduction_spin_splitting_coefficient_α_eV_Å": 0}, "structure": {"cell": {"a": 8.655, "b": 10.466, "c": 11.11, "alpha": 70.38, "beta": 87.69, "gamma": 63.53}, "sites": [["K", "2i", 0.1928, 0.2211, 0.4809], ["K", "2i", 0.2268, 0.7873, 0.938], ["Na", "2i", 0.0791, 0.3356, 0.1281], ["V", "2i", 0.1616, 0.7955, 0.272], ["V", "2i", 0.3084, 0.5118, 0.5144], ["V", "2i", 0.3725, 0.7925, 0.4939], ["V", "2i", 0.4697, 0.2252, 0.7631], ["V", "2i", 0.4689, 0.4945, 0.2601], ["O", "2i", 0.0307, 0.0931, 0.802], ["O", "2i", 0.0363, 0.8026, 0.7152], ["O", "2i", 0.031, 0.4891, 0.2493], ["O", "2i", 0.1067, 0.171, 0.0233], ["O", "2i", 0.1184, 0.6444, 0.4213], ["O", "2i", 0.1678, 0.8786, 0.3946], ["O", "2i", 0.2137, 0.4862, 0.9891], ["O", "2i", 0.2447, 0.6357, 0.2064], ["O", "2i", 0.2631, 0.3886, 0.6388], ["O", "2i", 0.2966, 0.872, 0.1763], ["O", "2i", 0.3166, 0.6325, 0.6114], ["O", "2i", 0.3459, 0.1749, 0.2632], ["O", "2i", 0.3382, 0.9, 0.5768], ["O", "2i", 0.3854, 0.1335, 0.8619], ["O", "2i", 0.3946, 0.3825, 0.4176], ["O", "2i", 0.431, 0.6196, 0.3957], ["O", "2i", 0.4422, 0.3806, 0.8248], ["O", "2i", 0.4827, 0.8607, 0.3643], ["O", "2i", 0.4987, 0.6137, 0.824], ["H", "2i", 0.0154, 0.0881, 0.3331], ["H", "2i", 0.1599, 0.1808, 0.9447], ["H", "2i", 0.0736, 0.4554, 0.7171], ["H", "2i", 0.0976, 0.5458, 0.2372], ["H", "2i", 0.1344, 0.7525, 0.673], ["H", "2i", 0.1828, 0.066, 0.0788], ["H", "2i", 0.2849, 0.4446, 0.9278], ["H", "2i", 0.3001, 0.456, 0.0599], ["H", "2i", 0.4045, 0.0635, 0.293], ["H", "2i", 0.4373, 0.2036, 0.2651]], "relaxed_in": "r²SCAN", "starting_structure": "a calculated one from the Materials Project"}, "ground_state": {"method": "r²SCAN", "program": "dft", "energy_above_hull_meV_per_atom": 8, "magnetic_order": "none"}, "notes_on_the_results": {"notes": ["Without the coupling, neither edge is a threefold level that lies clear of the other bands, so no split-off energy is given.", "The remaining notes are on the crystal's structure and ground state.", "The crystal's relaxation moved far from the starting structure."]}, "run_times": {"this_property": ["r²SCAN+SOC single point with band energies (74 atoms, 18 k-points, with a search for the band edges over many further k-points): 84 s on 16 vCPUs (AMD EPYC)."]}}